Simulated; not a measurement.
{"formula": "SrPdO3", "space_group": "Cmcm", "property": "band gap", "method": {"name": "HSE06, without phonons or spin–orbit coupling, but for the values that name the coupling", "program": "dft", "known_error": "We have no test on such crystals, and in our tests on nine compounds of Pd, Pt or Ir without moments, none an oxide, fluoride or chloride, HSE06 missed the measured gap by 0.3 eV on average, either way."}, "notes": ["Coordinates of k are in the reciprocal axes of the conventional cell."], "structure": {"cell": {"a": 3.167, "b": 10.214, "c": 7.582}, "sites": [["Sr", "4c", 0, 0.2497, 0.25], ["Pd", "4a", 0, 0, 0], ["O", "4c", 0, 0.9318, 0.25], ["O", "8f", 0, 0.3771, 0.5431]], "relaxed_in": "r²SCAN", "starting_structure": "a calculated one from the Open Quantum Materials Database"}, "values": {"band_gap_eV": 2.11, "gap_type": "direct", "valence_top_at": "zone-boundary point k = (0, 1, 0)", "conduction_bottom_at": "zone-boundary point k = (0, 1, 0)", "least_direct_gap_eV": 2.11, "band_gap_with_spin_orbit_eV": 2.12}, "ground_state": {"method": "r²SCAN", "program": "dft", "energy_above_hull_meV_per_atom": 23, "band_gap_eV": 0.86, "magnetic_order": "none"}, "notes_on_the_results": {"notes": ["The valence bands are as high at a point near k = (0, 0.56, 0), to within 0.01 eV.", "The gap with spin–orbit coupling is HSE06's, plus the 0.01 eV that the coupling adds to the gap in r²SCAN on this structure.", "The remaining notes are on the crystal's structure and ground state.", "Another structure of this formula, one from OQMD in space group C222_1, lies 14 meV per atom below the crystal."]}, "run_times": {"this_property": ["HSE06 single point with band energies (10 atoms, 144 k-points, bands at 6 k-points): 34 s on 16 vCPUs (Intel Xeon).", "r²SCAN+SOC single point with band energies (10 atoms, 144 k-points, with a search for the band edges over many further k-points): 12 s on 16 vCPUs (Intel Xeon).", "Together these used 12 vCPU-minutes.", "Of these, the runs added for a study of the band edges with spin–orbit coupling (methods run: r²SCAN+SOC) used 3.2 vCPU-minutes.", "A calculation may also rest on runs that weren't added for it."]}}